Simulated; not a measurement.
{"formula": "BaPo", "space_group": "Fm-3m", "property": "Bader charges", "method": {"name": "r²SCAN+rVV10, with Bader's analysis of the density", "program": "our DFT code", "known_error": "In our tests on over 100 crystals, our DFT code's and VASP's mean charges of an element differed by 0.01 e in the median, and by about 0.3 e at most, in perchlorates, where our DFT code's match a calculation with all the electrons."}, "notes": ["A Bader charge is not an oxidation state: in a salt it's usually smaller, and in an alloy it also counts how the atoms share the space.", "Our own script averages the atoms' charges, and gives any maximum of the density on a bond between two like atoms of a non-metal or metalloid to those atoms.", "The values leave out spin–orbit coupling.", "The remaining notes are on the crystal's structure and ground state.", "Nearly all the compounds of Po from which the hull is built are copies of like elements' compounds, so a missing competing phase is likelier than usual.", "Without spin–orbit coupling, the gap in r²SCAN+rVV10 of a compound of Pb, Bi or Po can be far wider than the real one, as it is in PbTe and Bi₂Te₃.", "With spin–orbit coupling a gap in r²SCAN+rVV10 is usually too narrow, so it needn't be nearer the real one than the gap without."], "values": {"mean_charges_e": {"Ba": 1.38, "Po": -1.38}, "mean_basin_volumes_Å3": {"Ba": 30.6, "Po": 60.7}}, "structure": {"cell": {"a": 7.148}, "sites": [["Ba", "4a", 0, 0, 0], ["Po", "4b", 0.5, 0.5, 0.5]], "relaxed_in": "r²SCAN+rVV10", "starting_structure": "a calculated one from the Materials Cloud three-dimensional crystals database, as copied in the data set Massive Atomic Diversity"}, "ground_state": {"method": "r²SCAN+rVV10", "program": "our DFT code", "energy_above_hull_meV_per_atom": 0, "magnetic_order": "none"}, "run_times": {"this_property": ["Our DFT code, r²SCAN+rVV10 single point with Bader charges (2 atoms, 432 k-points): 5 s on 4 vCPUs (AMD EPYC)."]}}